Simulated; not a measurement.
{"formula": "Ba4Fe3Se10", "space_group": "P2_1/c", "property": "band gap and magnetic moments under pressure", "method": {"name": "r²SCAN+rVV10, from cells of slightly less and more volume with the shape and atoms relaxed, at 0 K", "program": "dft", "known_error": "In our tests of r²SCAN on nine mostly stiff crystals without moments, the gap's dE/d ln V was on average 1.0 eV from the measured one and its dE/dP 7 meV per GPa, though a soft crystal's error per GPa can be many times that, and those tests say nothing of a magnet's slopes."}, "notes": ["The remaining notes are on the crystal's structure and ground state.", "r²SCAN's large moments can open a gap in a chalcogenide or pnictide of Fe, Co or Ni that is really a metal, as FeSe is, though a real gap may also be over twice as wide.", "r²SCAN+rVV10 can choose the wrong magnetic order, or give one to a crystal that really has none."], "values": {"gap_slope_with_pressure_meV_per_GPa": -55.5, "gap_slope_with_log_volume_eV": 2.26, "least_direct_gap_slope_with_log_volume_eV": 2.04, "log_moment_slope_with_log_volume": 0.15, "hydrostatic_bulk_modulus_GPa": 40.8}, "structure": {"cell": {"a": 8.833, "b": 8.793, "c": 12.663, "beta": 112.69}, "sites": [["Ba", "4e", 0.0605, 0.1222, 0.3341], ["Ba", "4e", 0.4695, 0.1543, 0.1537], ["Fe", "2a", 0, 0, 0], ["Fe", "4e", 0.223, 0.7117, 0.5262], ["Se", "4e", 0.0641, 0.222, 0.5889], ["Se", "4e", 0.2174, 0.6065, 0.6993], ["Se", "4e", 0.2255, 0.0109, 0.9081], ["Se", "4e", 0.3243, 0.5219, 0.089], ["Se", "4e", 0.4758, 0.2204, 0.4078]], "relaxed_in": "r²SCAN+rVV10", "starting_structure": "a calculated one from the Materials Project"}, "ground_state": {"method": "r²SCAN+rVV10", "program": "dft", "energy_above_hull_meV_per_atom": 0, "band_gap_eV": 0.53, "magnetic_order": "antiferromagnetic"}, "notes_on_the_results": {"notes": ["With 2% less and more volume (steps of 0.02 in ln V), and the shape and atoms relaxed, in the same magnetic order, the pressure changes by +0.85 and −0.78 GPa, which is a bulk modulus of 40.8 GPa. Each 1% of volume changes a by 0.35%, b by 0.36% and c by 0.31%, and the angles too.", "The r²SCAN+rVV10 gap changes by −46 meV when squeezed and by +44 meV when stretched, so dE/d ln V is 2.26 eV and dE/dP is −55.5 meV per GPa.", "The least direct gap changes by −44 meV when squeezed and by +38 meV when stretched, so its dE/d ln V is 2.04 eV and its dE/dP is −50.0 meV per GPa.", "The integral of the spin density's size, which is 0.81 μB per atom, changes by −0.32% when squeezed and by +0.29% when stretched, so d ln m/d ln V is 0.15."]}, "run_times": {"this_property": ["r²SCAN+rVV10 relaxation in a fixed cell, 9 runs (68 atoms, 3×3×3 k-mesh, spin-polarised): from 2.8 min (3 steps) to 5.0 min (5 steps) on 16 vCPUs (AMD EPYC), summing to 35 min.", "r²SCAN+rVV10 single point with band energies, 3 runs (68 atoms, 3×3×3 k-mesh, spin-polarised): from 4.0 min (bands at 30 k-points) to 4.9 min (bands at 36 k-points) on 16 vCPUs (AMD EPYC), summing to 14 min.", "Together these used 13 vCPU-hours."]}}